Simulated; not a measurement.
{"film": "NbSi2", "face": "NbSi₂(10-12)", "precursor": "Nb(N(CH3)2)5", "co_reactants": ["SiH2Cl2"], "about": "A calculated cycle of thermal atomic layer deposition (ALD), in growth on one face of the film itself, so it says nothing of nucleation on another material. Its values are calculated, and use a measurement only where they say so. The precursor and the process may never have been tried, and volatility wasn't calculated. * marks an adsorbed species, (g) a gas and (s) a solid. Formulas show which atoms are joined, and no multiple bonds.", "caveat": "In rev-vdW-DF2's tests of this slab with Cl, CO and an adatom, a finer k-mesh than the energies' moved an energy of adsorption by up to 0.006 eV (0.5%), a wider cell (where the site was the same) by 0.01 eV (1.0%), and more held layers by 0.03 eV (2.5%), where the percentages are of those energies' mean size.", "series": ["Thermal ALD on NbSi₂(10-12) with SiH2Cl2, in which the metal's precursor changes", "Thermal ALD on NbSi₂(10-12) from Nb(N(CH3)2)5, in which the co-reactant changes", "Thermal ALD from Nb(N(CH3)2)5 and SiH2Cl2, in which the film or its face changes"], "conditions": "Nb(N(CH3)2)5 at 10 Pa for 2 s, then SiH2Cl2 at 100 Pa for 10 s, each followed by 5 s in vacuum.", "method": {"slab": "The slab was cut from the crystal at rev-vdW-DF2's lattice (a = 4.810, c = 6.607 Å), and is 7.6 Å thick, with its lowest 52% of atoms held and Si outermost. In rev-vdW-DF2 it had the lowest surface energy, by only 1 to 3%, of 24 endings of 6 low-index faces that aren't polar, each in its smallest cell, at chemical potentials midway between those of the film's equilibria with its two neighbouring solids.", "dft": "Plane-wave PAW DFT in our DFT code. Each adsorbed fragment and each step was calculated alone on a slab about 11 to 14 Å wide. Learned potentials proposed poses and paths, and rev-vdW-DF2 gave the structures and the adsorbates' harmonic vibrations. r²SCAN+rVV10, optB88-vdW and RPBE are single points on those. optB88-vdW is close kin to rev-vdW-DF2, so their agreement shows little. RPBE has no dispersion, and can leave a molecule unbound on those structures, which acts as a false barrier to its landing, so its kinetics means little for bulky precursors.", "network": "The steps were listed by rule: the loss of each ligand, the scissions of small fragments, chosen transfers of H and of ligands, and the ways to volatile products. A step outside that list may be faster. A metal complex or silane that any of our cycles doses is taken only in the pose in which it lands, even where a step makes it on the face. Some have a form that is lower by 0.2 to about 2 eV, so such a step can be far too slow. A larger ligand breaks down only by the one or two routes that a rough search with the learned potential PET-MAD found easiest, and takes H in one order. That choice matters: for one Ru precursor, adding other cycles' carbon fragments cut the growth 7 to 600 times, and the precursor's own deposition thousands of times.", "rates": "Harmonic transition-state theory, on the adsorbates' own modes less a saddle's lowest, with those under 50 cm⁻¹ raised to that, and ideal gases with their full entropy. There's no tunnelling, and equivalent paths count once. Diffusion and a molecule's landing in its adsorbed state are assumed to have no barrier. An atom joins or leaves a solid, with no barrier, as a bare adatom. On a flat face a lone one usually lies well above the solid, so the last ligand may leave more easily at a real step or island. A metal atom can also do so with one of the face's O, as at a kink, and in a further run with one halogen. Either can give etching, which may or may not be real. Where DFT's layers of a compound film's own elements, or of Al or Zn, gather into islands, atoms also pass straight between those and the solids, which can speed etching as well as growth, though a step's values are a lone adatom's. Other atoms first have to leave theirs.", "simulation": "Our own mean-field rate equations, with 15 sites a nm² and nothing fitted to measurements, ran from the clean face for up to 100 cycles. Residues can go on building up for thousands, so even a growth that isn't marked as still changing may later fall, or stop. By-products never return, one with a metal, Si or B but no C or H leaves no faster than its vapour pressure in that functional allows (where it isn't also a reactant, and the calculated solids and 100 Pa of O2 can make it up; RPBE's is often many powers of ten above the others', and can give false etching), and the face keeps its structure. In a cycle, residues stay on top and block the face, and a solid that their chemical potentials favour is only noted. The precursor was also run by itself, on the steps that all its cycles on this face share, and once more with its metal's carbides, nitrides, oxides and phosphides free to grow and one atomic layer of the film within reach. Any carbon of its own can also become graphite, with no barrier, in a third such run, and in no other. In those three its own O, and its N except on a nitride, are crowded as its other fragments are. No other solid has a surface of its own, so the model can miss the growth of an oxide that ends a real window. The cycles ended sooner only where they repeated exactly, or were very slow to integrate. Any others are marked as still changing if their deposit varied by over 5% plus 0.005 atoms a nm² in the last 30, unless they swing. A swing's mean can depend on the time steps. The metal and each calculated compound of the film's two elements can grow, with no barrier to nucleation or to mixing, though a bare metal atom reaches a compound only through its pure solid, and one atomic layer of the earlier film can react in each cycle, or in the whole of a reactant's run by itself. Many windows rest on that depth. Si or B that nothing takes up stays adsorbed, so its dose limits itself by assumption. Bare foreign adatoms that are under 1e-20 a site name no solid, unless the face also holds islands of them, or bare carbon chains.", "crowding": "A fragment's binding weakens as in DFT's layers of it, or of one with the same two or more atoms other than H, and steeply beyond the densest, which a small cell can make too sharp for a large ligand. Any other, and NH3, is raised by the layer's spreading pressure times its van der Waals footprint, and if it's volatile by at most its binding. Any attraction in DFT's layers is left out, unless single atoms gather into islands. A gas with a calculated vapour pressure counts as volatile above 1e-4 Pa, a sharp switch that can itself start or stop the growth. Only this cycle's own layers lend their curves, so another cycle on this face may crowd the same fragment differently. A molecule that may lie on top of the layer takes almost no room, so one that evaporates slowly can pile up past a layer. A metal complex's saddle is raised as its reactants are, and any other by the mean of its two sides. There are no hydrogen bonds between unlike species, so NH3 and H2O are hindered too much. In 5678 of our rev-vdW-DF2 calculations of a fragment or a saddle in a layer of another, made after this rule was chosen, the mean rise was 0.52 eV, and 0.80 eV by this rule, whose mean error was 0.50 eV (77% of the rises' mean size). 40% of those layers were of O, CO, Cl or F, and 75% on pure metals. A full layer can jam, since a step's products need their whole size in it, which can give a false lack of growth. Growth can be very sensitive to those sizes: making one residue 7% smaller cut one cycle's a hundredfold, and giving fragments that differ only in H their own sizes, in place of one, moved some onsets by over 200 K, in several functionals alike. The model also assumes that H crowds only H, that bare metal atoms crowd only each other, that a co-reactant's own O, N, halogen, Si, B, Al or Zn species crowd only each other (but for O beside a halide or oxide precursor), and that all the rest crowd each other. In DFT's layers those groups do crowd each other. The assumption stands in for a real layer's defects and for reactions on top of it, so the groups' amounts can add up to more than a real face holds. One further run has a single group. Where a layer was calculated in two cells, and its lone fragment binds more strongly in the wider one than in the narrower, that gain is left out, as is any smaller repulsion."}, "checks_against_measurements": ["This model missed our pass mark against published processes (70% of each outcome right, and temperatures within 50 K, better than guessing their median and 75% in order). So did an earlier version, whose cases guided its changes. It ran at its own doses, on flat faces, and is fitted to no case, but wasn't built blind to any. Growth counted, self-limited or not, at any temperature that the paper tried, unless one foreign solid stayed favoured. The figures are rev-vdW-DF2's. Its new cases are too few for a pass. Of 6 processes that grew the metal, it grew it in 3, but all of those are just old cases with one more dose. In 6 that grew an oxide or a nitride, it grew no metal, but nothing else either. For 7 precursors, its temperatures of decomposition were a mean 219 K from the published ones (42% of the absolute temperature; +162 K with its sign), or 120 K (23%; +40 K) if their carbon can become graphite, against 85 K for guessing their median. Many of the published ones are only upper bounds, and one is disputed. On the old cases, which are no test of the changes, it grew the metal in 19 of the 24 that did (RPBE in 4, and rev-vdW-DF2 in 2 if every adsorbate crowds every other), and wrongly in 3 of the 11 that didn't. It was off by 78 K (16%; +58 K) in 18 lowest reported temperatures of growth, against 47 K for guessing, and by 267 K (50%; +255 K) in 8 of decomposition, or 126 K (24%; +37 K) with graphite, against 86 K. Temperatures outside 50 to 650 °C count as those ends, and without graphite 9 of the 15 precursors didn't decompose below 650 °C. Most of the processes that grew the metal burn the ligands of Ru, Rh or Ir, and none confirms the model's growth from a chloride, or of a silicide or an aluminide.", "Against the tabulated enthalpies of 26 whole reactions of 12 precursors (halides, carbonyls and RuO₄), for each molecule of precursor, the mean absolute error was 1.57 eV (47% of the mean size) in rev-vdW-DF2, 1.59 (47%) in r²SCAN+rVV10, 1.94 (57%) in optB88-vdW and 1.76 (52%) in RPBE. Every one was too far uphill in every method, so the methods' spread doesn't show this error. VASP repeated three of them in all but RPBE, and was a further 0.05 to 0.36 eV uphill (2% to 13% of the error). In rev-vdW-DF2, 93 differences between them of over 0.3 eV (5.1 on average) were 15% off, and 95% had the right sign. So rev-vdW-DF2 missed our pass mark (0.5 eV and 15%). For 3 that burn two precursors' ligands, the mean absolute error was 5.53 eV (8.9% of the mean size) in rev-vdW-DF2, 4.46 (7.1%) in r²SCAN+rVV10, 5.67 (9.1%) in optB88-vdW and 4.88 (7.8%) in RPBE. So rev-vdW-DF2 missed our pass mark (the same).", "Against 15 barriers of small molecules on Ru, Rh, Ir and NiAl, derived from measurements (three are those of functionals that match molecular beams, one of them RPBE), the mean absolute error was 0.41 eV (46% of the mean size) in rev-vdW-DF2, 0.50 (55%) in r²SCAN+rVV10, 0.35 (39%) in optB88-vdW and 0.16 (18%) in RPBE. On average rev-vdW-DF2 put the 7 from the gas 0.56 eV (77%) too low, the 5 splittings on the surface 0.29 eV (31%) too low and the 3 recombinations 0.28 eV (22%) too high. In rev-vdW-DF2, 29 differences between them of over 0.2 eV (0.87 on average) were 58% off, and 86% had the right sign. So rev-vdW-DF2 missed our pass mark (0.2 eV and 25%, with differences under 50% off and 85% right in sign). RPBE met it. Trends between faces are barely tested. No measured case had a halogen, a precursor or a large ligand, or was on Mo or a silicide.", "Against 9 binding energies of H, O and small molecules on Ru, Rh and Ir, derived from measurements, the mean absolute error was 0.33 eV (29% of the mean size) in rev-vdW-DF2, 0.49 (43%) in r²SCAN+rVV10, 0.33 (29%) in optB88-vdW and 0.29 (25%) in RPBE. In rev-vdW-DF2, all of them were too strong. RPBE's error is mostly that of NH₃ and two alkanes, which it binds too weakly or not at all. In rev-vdW-DF2, 7 differences between them of over 0.2 eV (0.61 on average) were 25% off, and 100% had the right sign. So rev-vdW-DF2 missed our pass mark (0.2 eV and 25%, with differences under 50% off and 85% right in sign). Trends between faces are barely tested. No measured case had a halogen, a precursor or a large ligand, or was on Mo or a compound."], "this_network": {"fragments": 78, "steps": {"with a saddle": 119, "with an estimated top": 1, "dropped, since a fragment of theirs falls apart by itself": 1}, "layers": 18}, "how_steps_are_given": "Each functional's list is the reaction energy and the barrier (electronic, in eV), and log10 of the rate constant per second at 200, 300 and 400 °C. All are for the bare face, and count from reactants that lie apart, so crowding changes them. A rate is the constant times each reactant's coverage, and a landing's is for one site at its dose's pressure. The bonds and the prefactor are rev-vdW-DF2's, and the prefactor goes with the electronic barrier at 300 °C. The lists of fastest steps rank only scissions, chosen transfers and desorption, and not additions or most other reverse steps, which may be faster.", "cycle": {"simulation": "rev-vdW-DF2's at 400 °C", "outcome": "self-limited growth, with solid Si3N4 favoured", "its last cycle's balance for each Nb atom, to two figures, without traces but with side reactions, which an endless supply of gas can make huge": "1.2 Nb(N(CH3)2)5(g) + 160000 SiH2Cl2(g) → NbSi2(s) + 0.1 NbCl5(g) + 0.083 NbCl4(g) + 5.8 SiCl4(g) + 1000 SiHCl3(g) + 0.63 CH3NCH2(g) + 150000 SiCl2(g) + 1.8 C2H4(g) + 5400 SiH3Cl(g) + 5.2 HCN(g) + 150000 H2(g) + 3.1 SiH4(g) + 1.8 CH4(g) + 4400 HCl(g) + 0.086 NH3(g)", "route": "One closed route along that cycle's net flows, for one unit of NbSi2. Others run beside it, so its net reaction needn't be the balance.", "net": {"reaction": "Nb(N(CH3)2)5(g) + 2 SiH2Cl2(g) → NbSi2(s) + 5 CH3NCH2(g) + 5/2 H2(g) + 4 HCl(g)", "electronic energy, and free energy at 200, 300 and 400 °C with each gas at 1 bar, in eV": {"rev-vdW-DF2": [7.71, 0.96, -0.25, -1.47], "r²SCAN+rVV10": [8.63, 1.88, 0.67, -0.55], "optB88-vdW": [8.4, 1.65, 0.44, -0.77], "RPBE": [5.98, -0.76, -1.98, -3.19]}, "agreement": "The functionals disagree on the sign at 300 °C, where they differ by up to 2.65 eV, or 317% of its mean size.", "by_other_methods": {"about": "Enthalpy at 298 K, partly from measurement. The gases and the solid's free atoms are in each method, in Gaussians, with rev-vdW-DF2's vibrations. The atoms condense by their elements' measured enthalpies of sublimation (CRC Handbook, 2000), and a compound forms from its elements in rev-vdW-DF2. It has no spin–orbit coupling, whose lowering of a heavy atom would put deposition further downhill. No rate or simulation uses it. Against the tabulated enthalpies of 12 reductions of gaseous halides and oxides by H₂, the mean absolute error was 0.46 eV (20% of the mean size) in ωB97M-V, 0.55 (23%) in ωB97M(2) and 0.35 (15%) in CCSD(T). So ωB97M-V missed our pass mark (0.5 eV and 15%). On the 26 reactions by which the slabs' methods were checked, the mean absolute error was 0.72 eV (21% of the mean size) in ωB97M-V, 0.85 (25%) in ωB97M(2) and 0.32 (9.4%) in CCSD(T). On the 3 that burn ligands, the mean absolute error was 1.68 eV (2.7% of the mean size) in ωB97M-V, 1.68 (2.7%) in ωB97M(2) and 0.32 (2.1%) in CCSD(T) (on the 1 that gave a value). No scored case had Rh or Ir.", "enthalpy_at_25_°C_eV": {"CCSD(T)": 6.4, "ωB97M-V": 6.31, "ωB97M(2)": 6.67}}}, "doses": [{"dose": "Nb(N(CH3)2)5", "sum": "Nb(N(CH3)2)5(g) + 2 Si* → NbSi2(s) + 5 CH3NCH2(g) + 5/2 H2(g)", "steps": [{"step": "Nb(N(CH3)2)5(g) → Nb(N(CH3)2)5*", "rev-vdW-DF2": [-0.97, 0.0, 3.7, 3.6, 3.6], "r²SCAN+rVV10": [-1.0, 0.0, 3.7, 3.6, 3.6], "optB88-vdW": [-1.18, 0.0, 3.7, 3.6, 3.6], "RPBE": [0.63, 0.63, -9.2, -7.8, -6.8]}, {"step": "Nb(N(CH3)2)5* → Nb(CH3NCH2)(N(CH3)2)4* + H*", "rev-vdW-DF2": [-0.88, 0.3, 11.5, 11.8, 12.1], "r²SCAN+rVV10": [-1.14, 0.23, 12.2, 12.5, 12.7], "optB88-vdW": [-0.7, 0.35, 10.9, 11.4, 11.8], "RPBE": [0.17, 0.17, 7.7, 7.9, 8.2], "bonds_at_the_saddle": "C–H 1.52 Å", "log10_prefactor": 14.5}, {"step": "Nb(CH3NCH2)(N(CH3)2)4* → Nb(N(CH3)2)4* + CH3NCH2*", "rev-vdW-DF2": [-1.29, 0.74, 5.3, 6.7, 7.6], "r²SCAN+rVV10": [-1.33, 0.64, 6.3, 7.5, 8.3], "optB88-vdW": [-1.24, 0.76, 5.1, 6.5, 7.5], "RPBE": [-1.2, 0.85, 4.1, 5.7, 6.8], "bonds_at_the_saddle": "Nb–C 2.70 Å", "log10_prefactor": 13.1}, {"step": "Nb(N(CH3)2)4* → Nb(N(CH3)2)3* + N(CH3)2*", "rev-vdW-DF2": [-2.06, 0.31, 9.6, 10.2, 10.6], "r²SCAN+rVV10": [-2.14, 0.35, 9.2, 9.9, 10.3], "optB88-vdW": [-1.91, 0.32, 9.5, 10.1, 10.6], "RPBE": [-2.11, 0.43, 8.4, 9.2, 9.7], "bonds_at_the_saddle": "Nb–N 2.94 Å", "log10_prefactor": 12.9}, {"step": "Nb(N(CH3)2)3* → Nb(N(CH3)2)2* + N(CH3)2*", "rev-vdW-DF2": [-0.46, 2.8, 4.6, 5.8], "r²SCAN+rVV10": [-0.51, 0.99, 3.0, 4.7, 6.0], "optB88-vdW": [-0.39, 0.99, 2.9, 4.7, 6.0], "RPBE": [-0.35, 1.14, 1.4, 3.4, 4.8], "bonds_at_the_saddle": "Nb–N 3.99 Å", "log10_prefactor": 13.5}, {"step": "Nb(N(CH3)2)2* → Nb(N(CH3)2)* + N(CH3)2*", "rev-vdW-DF2": [-0.22, 0.57, 8.5, 9.5, 10.2], "r²SCAN+rVV10": [-0.26, 0.65, 7.7, 8.9, 9.7], "optB88-vdW": [-0.18, 0.57, 8.5, 9.6, 10.3], "RPBE": [-0.34, 0.39, 10.4, 11.1, 11.6], "bonds_at_the_saddle": "Nb–N 3.94 Å", "log10_prefactor": 14.6}, {"step": "Nb(N(CH3)2)* → Nb* + N(CH3)2*", "rev-vdW-DF2": [0.18, 1.05, 0.4, 2.4, 3.8], "r²SCAN+rVV10": [-0.04, 1.16, -0.7, 1.5, 3.0], "optB88-vdW": [0.2, 1.05, 0.4, 2.4, 3.8], "RPBE": [0.62, 1.29, -2.1, 0.3, 2.0], "bonds_at_the_saddle": "Nb–N 3.98 Å", "log10_prefactor": 11.7}, {"step": "N(CH3)2* → CH3NCH2* + H*", "times": "4", "rev-vdW-DF2": [0.27, 1.36, 0.0, 2.3, 3.9], "r²SCAN+rVV10": [0.28, 1.52, -1.8, 0.8, 2.6], "optB88-vdW": [0.28, 1.45, -1.0, 1.4, 3.1], "RPBE": [0.38, 1.46, -1.1, 1.4, 3.1], "bonds_at_the_saddle": "C–H 1.50 Å", "log10_prefactor": 14.2}, {"step": "CH3NCH2* → CH3NCH2(g)", "times": "5", "rev-vdW-DF2": [1.84, 1.84, -0.5, 2.7, 5.0], "r²SCAN+rVV10": [1.97, 1.97, -1.9, 1.6, 4.0], "optB88-vdW": [1.84, 1.84, -0.5, 2.7, 5.0], "RPBE": [0.87, 0.87, 9.8, 11.3, 12.3], "log10_prefactor": 18.9}, {"step": "2 H* → H2*", "times": "5/2", "note": "Its top is the highest of several saddles.", "rev-vdW-DF2": [0.68, 1.35, -0.7, 1.9, 3.7], "r²SCAN+rVV10": [0.78, 1.51, -2.5, 0.4, 2.5], "optB88-vdW": [0.68, 1.31, -0.3, 2.2, 4.0], "RPBE": [0.61, 1.27, 0.1, 2.6, 4.3], "bonds_at_the_saddle": "H–H 0.77 Å", "log10_prefactor": 13.7}, {"step": "H2* → H2(g)", "times": "5/2", "rev-vdW-DF2": [0.23, 0.23, 13.0, 13.1, 13.1], "r²SCAN+rVV10": [0.3, 0.3, 12.4, 12.8, 13.1], "optB88-vdW": [0.16, 0.16, 13.0, 13.1, 13.1], "RPBE": [0.02, 0.02, 13.0, 13.1, 13.1], "log10_prefactor": 15.1}, {"step": "Nb* → Nb(s)", "reaction_energy_eV": {"rev-vdW-DF2": -0.3, "r²SCAN+rVV10": 0.05, "optB88-vdW": -0.34, "RPBE": -0.16}}, {"step": "1/2 Nb(s) + Si* → 1/2 NbSi2(s)", "times": "2", "reaction_energy_eV": {"rev-vdW-DF2": -0.68, "r²SCAN+rVV10": -0.78, "optB88-vdW": -0.56, "RPBE": -0.66}}]}, {"dose": "SiH2Cl2", "sum": "2 SiH2Cl2(g) → 4 HCl(g) + 2 Si*", "steps": [{"step": "SiH2Cl2(g) → SiH2Cl2*", "times": "2", "rev-vdW-DF2": [-0.94, 0.0, 4.9, 4.9, 4.8], "r²SCAN+rVV10": [-0.94, 0.0, 4.9, 4.9, 4.8], "optB88-vdW": [-0.79, 0.0, 4.9, 4.9, 4.8], "RPBE": [-0.02, 0.0, 1.1, 1.1, 1.2]}, {"step": "SiH2Cl2* → SiHCl2* + H*", "times": "2", "rev-vdW-DF2": [-0.41, 0.02, 13.0, 13.1, 13.1], "r²SCAN+rVV10": [-0.52, 0.03, 13.0, 13.1, 13.1], "optB88-vdW": [-0.5, 0.04, 13.0, 13.1, 13.1], "RPBE": [-0.42, 0.03, 13.0, 13.1, 13.1], "bonds_at_the_saddle": "Si–H 1.95 Å", "log10_prefactor": 13.3}, {"step": "SiHCl2* → SiHCl* + Cl*", "times": "2", "rev-vdW-DF2": [-0.68, 0.09, 11.5, 11.6, 11.7], "r²SCAN+rVV10": [-0.69, 0.17, 10.6, 10.9, 11.1], "optB88-vdW": [-0.52, 0.22, 10.1, 10.5, 10.8], "RPBE": [-0.63, 0.23, 10.0, 10.4, 10.7], "bonds_at_the_saddle": "Si–Cl 2.40 Å", "log10_prefactor": 12.4}, {"step": "SiHCl* → SiCl* + H*", "times": "2", "rev-vdW-DF2": [-0.41, 0.05, 12.8, 12.9, 12.9], "r²SCAN+rVV10": [-0.5, 0.04, 12.9, 13.0, 13.0], "optB88-vdW": [-0.42, 0.06, 12.8, 12.8, 12.9], "RPBE": [-0.32, 0.14, 11.9, 12.1, 12.3], "bonds_at_the_saddle": "Si–H 1.94 Å", "log10_prefactor": 13.3}, {"step": "SiCl* → Cl* + Si*", "times": "2", "rev-vdW-DF2": [-0.1, 0.69, 5.3, 6.6, 7.5], "r²SCAN+rVV10": [-0.1, 0.89, 3.1, 4.8, 5.9], "optB88-vdW": [-0.16, 0.71, 5.1, 6.4, 7.3], "RPBE": [0.0, 0.83, 3.8, 5.3, 6.4], "bonds_at_the_saddle": "Si–Cl 2.62 Å", "log10_prefactor": 12.6}, {"step": "Cl* + H* → HCl*", "times": "4", "rev-vdW-DF2": [1.67, 1.72, -4.6, -1.4, 0.9], "r²SCAN+rVV10": [1.86, 1.88, -6.3, -2.8, -0.3], "optB88-vdW": [1.62, 1.7, -4.4, -1.2, 1.0], "RPBE": [1.36, 1.48, -2.0, 0.8, 2.7], "bonds_at_the_saddle": "Cl–H 1.36 Å", "log10_prefactor": 13.7}, {"step": "HCl* → HCl(g)", "times": "4", "rev-vdW-DF2": [0.23, 0.23, 11.8, 12.1, 12.3], "r²SCAN+rVV10": [0.23, 0.23, 11.9, 12.1, 12.3], "optB88-vdW": [0.27, 0.27, 11.4, 11.8, 12.0], "RPBE": [-0.02, 0.0, 13.0, 13.1, 13.1], "log10_prefactor": 14.1}]}]}, "competing_reactions": {"fastest_steps_of_each_reactant_and_ligand": {"Nb(N(CH3)2)5*": [{"step": "Nb(N(CH3)2)5* → Nb(CH3NCH2)(N(CH3)2)4* + H*", "values": "as above"}, {"step": "Nb(N(CH3)2)5* → Nb(N(CH3)2)5(g)", "rev-vdW-DF2": [0.97, 0.97, 8.7, 10.4, 11.5], "r²SCAN+rVV10": [1.0, 1.0, 8.4, 10.1, 11.3], "optB88-vdW": [1.18, 1.18, 6.5, 8.5, 9.9], "RPBE": [-0.63, 0.0, 13.0, 13.1, 13.1], "log10_prefactor": 18.9}, {"step": "Nb(N(CH3)2)5* + H* → Nb(N(CH3)2)4* + HN(CH3)2*", "note": "Its top is the highest of several saddles.", "rev-vdW-DF2": [-1.81, 0.5, 7.2, 8.1, 8.8], "r²SCAN+rVV10": [-2.06, 0.45, 7.7, 8.6, 9.2], "optB88-vdW": [-1.61, 0.53, 6.9, 7.8, 8.5], "RPBE": [-1.13, 0.52, 7.0, 7.9, 8.6], "bonds_at_the_saddle": "Nb–N 2.19 Å, N–H 1.65 Å", "log10_prefactor": 12.5}], "SiH2Cl2*": [{"step": "SiH2Cl2* → SiHCl2* + H*", "values": "as above"}, {"step": "SiH2Cl2* → SiH2Cl* + Cl*", "rev-vdW-DF2": [-0.71, 10.3, 10.7, 10.9], "r²SCAN+rVV10": [-0.79, 0.19, 10.5, 10.8, 11.1], "optB88-vdW": [-0.64, 0.26, 9.8, 10.3, 10.6], "RPBE": [-0.6, 10.3, 10.7, 11.0], "bonds_at_the_saddle": "Cl–Si 2.58 Å", "log10_prefactor": 12.5}, {"step": "SiH2Cl2* → SiH2Cl2(g)", "rev-vdW-DF2": [0.94, 0.94, 7.1, 8.7, 9.9], "r²SCAN+rVV10": [0.94, 0.94, 7.1, 8.8, 9.9], "optB88-vdW": [0.79, 0.79, 8.7, 10.1, 11.0], "RPBE": [0.02, 0.02, 13.0, 13.1, 13.1], "log10_prefactor": 17.0}], "N(CH3)2*": [{"step": "N(CH3)2* → CH3NCH2* + H*", "values": "as above"}]}, "the_precursor_alone": {"about": "One dose and purge of the precursor on the clean face at 400 °C, in rev-vdW-DF2's simulation.", "gases_given_off_less_taken_up_per_nm2": {"H2(g)": 6.3, "HCN(g)": 1.1, "Nb(N(CH3)2)5(g)": -0.53, "CH3NCH2(g)": 0.15, "HN(CH3)2(g)": 0.028, "C2H2(g)": 0.0056}, "left_on_each_nm2": {"Si*": 2.0, "N*": 1.3, "CHC*": 1.3, "C2*": 0.61}, "one_of_its_routes": "3/7 NbSi2(s) + Nb(N(CH3)2)5(g) → 2/7 Nb5Si3(s) + 5 CH3NCH2(g) + 5/2 H2(g)", "steps": [{"step": "Nb(N(CH3)2)5(g) → Nb(N(CH3)2)5*", "values": "as above"}, {"step": "Nb(N(CH3)2)5* → Nb(CH3NCH2)(N(CH3)2)4* + H*", "values": "as above"}, {"step": "Nb(CH3NCH2)(N(CH3)2)4* → Nb(N(CH3)2)4* + CH3NCH2*", "values": "as above"}, {"step": "Nb(N(CH3)2)4* → Nb(N(CH3)2)3* + N(CH3)2*", "values": "as above"}, {"step": "Nb(N(CH3)2)3* → Nb(N(CH3)2)2* + N(CH3)2*", "values": "as above"}, {"step": "Nb(N(CH3)2)2* → Nb(N(CH3)2)* + N(CH3)2*", "values": "as above"}, {"step": "Nb(N(CH3)2)* → Nb* + N(CH3)2*", "values": "as above"}, {"step": "N(CH3)2* → CH3NCH2* + H*", "times": "4", "values": "as above"}, {"step": "CH3NCH2* → CH3NCH2(g)", "times": "5", "values": "as above"}, {"step": "2 H* → H2*", "times": "5/2", "values": "as above"}, {"step": "H2* → H2(g)", "times": "5/2", "values": "as above"}, {"step": "Nb* → Nb(s)", "values": "as above"}, {"step": "5/7 NbSi2(s) → 1/7 Nb5Si3(s) + Si*", "times": "2", "reaction_energy_eV": {"rev-vdW-DF2": 0.27, "r²SCAN+rVV10": 0.28, "optB88-vdW": 0.15, "RPBE": 0.23}}, {"step": "1/2 Nb(s) + Si* → 1/2 NbSi2(s)", "times": "2", "values": "as above"}]}, "by_thermodynamics": {"about": "Each reactant's most favourable overall reaction by itself or with the film, whatever its rate, among the calculated solids and this network's gases, by rev-vdW-DF2's free energy at 300 °C.", "Nb(N(CH3)2)5": {"reaction": "17/4 NbSi2(s) + Nb(N(CH3)2)5(g) → 5/4 Si3N4(s) + 21/4 NbC(s) + 19/4 SiC(s) + 15 H2(g)", "electronic energy, and free energy at 200, 300 and 400 °C with each gas at 1 bar, in eV": {"rev-vdW-DF2": [-7.6, -18.1, -19.61, -21.15], "r²SCAN+rVV10": [-8.09, -18.6, -20.1, -21.64], "optB88-vdW": [-9.09, -19.6, -21.1, -22.64], "RPBE": [-3.12, -13.63, -15.13, -16.67]}, "agreement": "The functionals agree on the sign at 300 °C, where they differ by up to 5.97 eV, or 31% of its mean size."}, "SiH2Cl2": {"reaction": "SiH2Cl2(g) → 1/2 Si(s) + 1/2 SiCl4(g) + H2(g)", "electronic energy, and free energy at 200, 300 and 400 °C with each gas at 1 bar, in eV": {"rev-vdW-DF2": [-0.11, -0.29, -0.31, -0.35], "r²SCAN+rVV10": [-0.09, -0.27, -0.3, -0.33], "optB88-vdW": [-0.08, -0.26, -0.29, -0.32], "RPBE": [0.05, -0.13, -0.16, -0.19]}, "agreement": "The functionals agree on the sign at 300 °C, where they differ by up to 0.15 eV, or 57% of its mean size."}}, "decomposition_in_the_gas": {"method": "Single points in Gaussian bases in our DFT code, on PBE0-D3(BJ) structures, for the single steps that a search with the learned potential OrbMol-v2 found likeliest. Saddles have transition-state theory's rates, and bonds that break without one a ceiling, from rejoining at every collision. The rates are for 10 Pa of the vapour in 100 Pa of N2, and are forward ones alone, so less is lost where the products rejoin. Surfaces, chains and routes of several steps aren't counted, and can be far faster. Against 5 measured rates of silanes' and aluminium alkyls' eliminations at high pressure, the rates were off by a mean factor of 18.1 in ωB97M-V, 19.8 in PBE0-D3(BJ) and 86.0 in r²SCAN-D4. As free-energy barriers, in ωB97M-V, 8 differences between them of over 0.2 eV (0.68 on average) were 29% off, and 100% had the right sign. So ωB97M-V missed our pass mark (tenfold, with differences under 50% off and 85% right in sign). No transition metal's rate was checked, nor the slowing at low pressure. These rates aren't in the simulation.", "Nb(N(CH3)2)5": {"fastest_at_400_°C": "Nb(N(CH3)2)5 → Nb(N(CH3)2)4 + N(CH3)2", "log10 of a ceiling on the calculated channels' forward rate per second at 200, 300 and 400 °C": {"ωB97M-V": [-1.1, 2.0, 4.5], "PBE0-D3(BJ)": [0.4, 2.9, 5.1], "r²SCAN-D4": [0.0, 2.4, 4.3], "ωB97M(2)": [-1.1, 1.4, 3.3]}}, "SiH2Cl2": {"fastest_at_400_°C": "SiH2Cl2 → SiHCl + HCl", "log10 of the calculated channels' forward rate per second at 200, 300 and 400 °C": {"ωB97M-V": [-18.9, -13.3, -9.4], "PBE0-D3(BJ)": [-17.4, -12.1, -8.4], "r²SCAN-D4": [-18.2, -12.7, -8.9], "ωB97M(2)": [-19.7, -14.0, -10.0], "CCSD(T)": [-19.3, -13.6, -9.7]}}}}, "simulated_growth": {"about": "Simulated every 25 °C. Growth is the metal's atoms a nm² in the last cycle, and counts from 0.15. It's unlimited, as in chemical vapour deposition, if it's over 30 or if a dose of the precursor by itself still deposits over a quarter as much after 200 to 1,900 s of it, on the shared steps, which lack any traps or routes that this cycle's add. That deposit may then still be changing, by tenfold or more. What one reactant deposits otherwise is named at about that share, and etching is a net loss of the metal. Such rates assume an endless supply of gas. Self-limited growth needn't be saturated, since the cycle may clear the residues that stop a reactant by itself. A window is where growth is self-limited, the metal's share of the deposit is within 9 at.% of the film's, the precursor doesn't go on depositing with its residues, and no foreign solid is named. One is named only if it's favoured at the end of every dose (in unlimited growth, of the precursor's), among the elements and the incomplete set of compounds, nearly all binary, that were calculated. The face also has to hold over one atom a nm² of each of its foreign elements, even if only in whole ligands, so a solid may be favoured within a window too. Of several, the one that gains most for each of its atoms is named, though another may be more stable. All four functionals put every checked deposition from a halide, a carbonyl or RuO4 too far uphill, by about half of its enthalpy's mean size, so a lack of growth, or etching, may be false even where they agree.", "doubt": "Any metal from the precursor by itself grows at this compound face's rates, though it would soon cover the face, so such growth may be false. The precursor's carbon has no sink in the model's main runs, so any that stays shuts the face, and limits the growth by assumption. A lack of deposition by the precursor alone, or a window's upper end, is therefore no sign that it's stable. In the other limit, if its carbon can also become graphite with no barrier, which may be too easy, the precursor alone first goes on depositing at 475 °C in rev-vdW-DF2. Only bare C atoms and chains become graphite, so any other fragments can jam the face, and delay that by over 100 K. Near or below the simulated amounts of Cl*, NH*, N* and Si*, DFT's layers rebuild the face or react, so their saturation is unsure, and a real face may go on reacting.", "rev-vdW-DF2": {"outcomes": {"50 to 375 °C": "no growth of NbSi2, with solid Si3N4 favoured", "400 to 425 °C": "self-limited growth, with solid Si3N4 favoured", "450 °C": "self-limited growth", "475 °C": "self-limited growth, with solid SiC favoured", "500 °C": "self-limited growth, with solid SiC favoured; the precursor by itself deposits more if its residues can form NbC", "525 to 650 °C": "unlimited growth, with solid C favoured; the precursor by itself deposits more if its residues can form NbC"}, "°C": [100, 150, 200, 250, 300, 350, 400], "Nb in a cycle": [0, 0, 0, -0.024, -0.039, 0.055, 0.25], "Si in a cycle": [0.0084, 0, 0, -0.047, -0.078, 0.11, 0.49], "Nb from the precursor alone, with no sink for its carbon": [0.013, 0, 0, 0, 0.0066, 0.01, 0.029], "Nb from the precursor alone, if its residues can form solids, and its carbon graphite, with no barrier": [0.014, 0, 0.0096, 0, 0, 0.019, 0.055], "still_changing_in_the_last_cycle": "100 °C", "C left in broken ligands by its first dose": [11, 12, 11, 8.0, 5.1, 4.0, 3.8], "at_375_°C_where_the_cycles_give_no_growth": {"left_on_each_nm2": {"Cl*": 4.6, "N*": 4.2, "Si*": 0.18}, "most_limiting_step": "HCN* → HCN(g), in the dose and purge of Nb(N(CH3)2)5. Its barrier on the bare face is 2.18 eV. Made ten times faster both ways, it raises the growth a few cycles later from 0.11 to 0.37, the most of 44 tried that pile up no residue. Over the last 20 of 200 more cycles the mean growth is 0.37 with that haste, and 0.11 without."}}, "r²SCAN+rVV10": {"outcomes": {"50 to 350 °C": "no growth of NbSi2, with solid Si3N4 favoured", "375 to 400 °C": "self-limited growth, with solid Si3N4 favoured", "425 °C": "self-limited growth, with solid Si3N4 favoured; the precursor by itself deposits more if its residues can form NbC", "450 °C": "unlimited growth, with solid C favoured; the precursor by itself deposits more if its residues can form NbC", "475 to 500 °C": "unlimited growth, with solid SiC favoured; the precursor by itself deposits more if its residues can form NbC", "525 to 575 °C": "unlimited growth, with solid SiC favoured", "600 to 650 °C": "unlimited growth, with solid SiC favoured; the precursor by itself deposits more if its residues can form NbC"}, "°C": [100, 150, 200, 250, 300, 350, 400], "Nb in a cycle": [0, 0, 0.0086, 0.011, 0.021, 0.13, 0.48], "Si in a cycle": [0, 0, 0.017, 0.021, 0.043, 0.26, 0.96], "Nb from the precursor alone, with no sink for its carbon": [0, 0.017, 0, 0, 0.018, 0.02, 0.087], "the same if its residues can form solids": [0, 0.018, 0, 0, 0, 0.025, 0.15], "Nb from the precursor alone, if its residues can form solids, and its carbon graphite, with no barrier": [0, 0.018, 0, 0.012, 0.029, 0.095], "still_changing_in_the_last_cycle": "100 and 250 to 275 °C", "earlier_cycles_that_did_grow_where_the_last_doesn't,_if_ten_or_more": {"350 °C": 13}, "C left in broken ligands by its first dose": [12, 13, 13, 13, 9.3, 4.9], "at_350_°C_where_the_cycles_give_no_growth": {"left_on_each_nm2": {"N*": 5.6, "SiCl*": 2.6, "Si*": 1.5, "Cl*": 1.4}, "most_limiting_step": "HCN* → HCN(g), in the dose and purge of Nb(N(CH3)2)5. Its barrier on the bare face is 2.31 eV. Made ten times faster both ways, it raises the growth a few cycles later from 0.13 to 0.29, the most of 42 tried that pile up no residue. Over the last 20 of 200 more cycles the mean growth is 0.33 with that haste, and 0.13 without."}}, "optB88-vdW": {"outcomes": {"50 to 375 °C": "no growth of NbSi2, with solid Si3N4 favoured", "400 to 650 °C": "unlimited growth, with solid C favoured; the precursor by itself deposits more if its residues can form NbC"}, "°C": [100, 150, 200, 250, 300, 350, 400], "Nb in a cycle": [0, 0, 0, -0.029, -0.08, 0.045], "Si in a cycle": [0.0092, 0, 0.0065, -0.057, -0.16, 0.087, 0.74], "Nb from the precursor alone, with no sink for its carbon": [0.014, 0, 0, 0, 0.013, 0.03, 0.11], "the same if its residues can form solids": [0.015, 0, 0, 0, 0.0064, 0.073, 0.19], "Nb from the precursor alone, if its residues can form solids, and its carbon graphite, with no barrier": [0.015, 0, 0.019, 0.0079, 0.02, 0.088], "still_changing_in_the_last_cycle": "200 °C", "C left in broken ligands by its first dose": [12, 13, 12, 13, 8.8, 4.7, 3.9], "at_375_°C_where_the_cycles_give_no_growth": {"left_on_each_nm2": {"Cl*": 4.3, "N*": 4.1, "Si*": 0.62}, "most_limiting_step": "2 H* → H2*, in the dose and purge of SiH2Cl2. Its barrier on the bare face is 1.31 eV. Made ten times faster both ways, it raises the growth a few cycles later from 0.14 to 0.47, the most of 41 tried that pile up no residue. Over the last 20 of 200 more cycles the mean growth is 0.46 with that haste, and 0.14 without."}}, "RPBE": {"outcomes": {"50 to 650 °C": "no growth of NbSi2"}, "°C": [100, 150, 200, 250, 300, 350, 400], "Nb in a cycle": [0, 0, -0.0054, 0, 0, 0, 0], "Si in a cycle": [0, 0, -0.011, 0, 0, 0, 0], "Nb from the precursor alone, with no sink for its carbon": [0, 0, 0, 0, 0, 0, 0], "Nb from the precursor alone, if its residues can form solids, and its carbon graphite, with no barrier": [0, 0, 0, 0, 0, 0, 0], "C left in broken ligands by its first dose": [0, 0, 0, 0, 0, 0, 0], "at_400_°C_where_the_cycles_give_no_growth": {"left_on_each_nm2": {"Si*": 6.2}}}, "rev-vdW-DF2, if every adsorbate crowds every other": {"50 to 100 °C": "no growth of NbSi2, with solid Si3N4 favoured", "125 °C": "no growth of NbSi2, with solid NbC favoured", "150 to 200 °C": "no growth of NbSi2", "225 °C": "no growth of NbSi2, with solid Si3N4 favoured", "250 to 300 °C": "etching, with solid Si3N4 favoured", "325 to 350 °C": "etching, with solid Si3N4 favoured; a dose converts or removes nearly all of the main solid within reach, so the amounts may depend on that assumed depth", "375 to 550 °C": "etching; a dose converts or removes nearly all of the main solid within reach, so the amounts may depend on that assumed depth", "575 °C": "etching", "600 to 625 °C": "unlimited growth, with solid C favoured", "650 °C": "no growth of NbSi2"}, "rev-vdW-DF2, if a metal atom can join or leave the film with one halogen, as at a kink": {"50 to 150 °C": "no growth of NbSi2, with solid Si3N4 favoured", "175 to 250 °C": "etching, with solid Si3N4 favoured", "275 to 350 °C": "etching, with solid Si3N4 favoured; a dose converts or removes nearly all of the main solid within reach, so the amounts may depend on that assumed depth", "375 to 400 °C": "etching, with solid Si3N4 favoured", "425 °C": "self-limited growth, with solid Si3N4 favoured", "450 °C": "self-limited growth", "475 °C": "self-limited growth, with solid SiC favoured", "500 °C": "self-limited growth, with solid SiC favoured; the precursor by itself deposits more if its residues can form NbC", "525 to 650 °C": "unlimited growth, with solid C favoured; the precursor by itself deposits more if its residues can form NbC"}}, "one_simulated_cycle": {"about": "Cycle 31 of rev-vdW-DF2's simulation at 400 °C, on each nm². Only the largest amounts are given.", "doses": [{"dose": "Nb(N(CH3)2)5", "gases_given_off_less_taken_up": {"H2(g)": 2.9, "HCN(g)": 1.2, "HCl(g)": 0.54, "Nb(N(CH3)2)5(g)": -0.29, "CH3NCH2(g)": 0.15}, "left_after_its_purge": {"Cl*": 3.5, "N*": 3.2, "Si*": 0.39, "C2*": 0.37, "CHC*": 0.31, "SiCl*": 0.083}, "change_in_solids": {"NbSi2(s)": 0.13, "Nb5Si3(s)": 0.021}}, {"dose": "SiH2Cl2", "gases_given_off_less_taken_up": {"SiH2Cl2(g)": -39000, "SiCl2(g)": 38000, "H2(g)": 36000, "SiH3Cl(g)": 1300, "HCl(g)": 1100, "SiHCl3(g)": 260, "SiCl4(g)": 1.4}, "left_after_its_purge": {"Cl*": 3.8, "N*": 3.2, "Si*": 0.51, "SiCl*": 0.33}, "change_in_solids": {"NbSi2(s)": 0.12, "Nb5Si3(s)": -0.021}}]}, "simulated_window_up_to_400_°C": {"rev-vdW-DF2": "none", "r²SCAN+rVV10": "none", "optB88-vdW": "none", "RPBE": "none", "agreement": "No functional has one.", "rev-vdW-DF2, if every adsorbate crowds every other": "none", "rev-vdW-DF2, if a metal atom can join or leave the film with one halogen, as at a kink": "none", "self-limited growth, without the window's other conditions": {"rev-vdW-DF2": "400 °C", "r²SCAN+rVV10": "375 to 400 °C", "optB88-vdW": "none", "RPBE": "none"}}}